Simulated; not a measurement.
{"formula": "K3EuF7", "space_group": "Cm", "property": "effective masses", "method": {"name": "r²SCAN without spin–orbit coupling or phonons, as the bare bands' conductivity masses, averaged over each edge's carriers at 300 K", "program": "The DFT code and BoltzTraP2 26.3.1"}, "notes": ["A carrier's mass is the harmonic mean over directions.", "The distance to the next band is the least at one k-point, among the states within 0.1 eV of the edge.", "A density-of-states mass is that of one band with both spins which would hold as many carriers.", "Spin–orbit coupling on its heavy atoms can change the masses markedly.", "The moments are held in their order, which a real crystal may have lost at 300 K. Another order, even of nearly the same energy, can halve or double a heavy mass.", "Coordinates of k are in the reciprocal axes of the conventional cell.", "The remaining notes are on the crystal's structure and ground state.", "r²SCAN puts Eu's filled 4f levels too high, which narrows the gap of a compound of divalent Eu or closes it, and its volume can be 5% too small. It also binds trivalent Eu too weakly, by about 0.6 eV for each Eu atom beyond its usual error, in our test against measurement.", "Beside the open 4f shell of trivalent Ce, Eu or Yb, the gap in r²SCAN usually opens at the 4f levels, and was 4 to 8 times too narrow in our tests on five oxides.", "r²SCAN can choose the wrong magnetic order, or give one to a crystal that really has none."], "caution": "Some of these results are doubtful; see the notes after them.", "structure": {"cell": {"a": 8.701, "b": 8.171, "c": 7.1, "beta": 125.4}, "sites": [["K", "2a", 0, 0, 0], ["K", "4b", -0.0012, 0.2661, 0.521], ["Eu", "2a", 0.4561, 0, 0.9872], ["F", "2a", 0.1362, 0, 0.7584], ["F", "2a", 0.3626, 0, 0.2225], ["F", "2a", 0.6452, 0, 0.8752], ["F", "4b", 0.1223, 0.3081, 0.2377], ["F", "4b", 0.3629, 0.2167, 0.7669]], "relaxed_in": "r²SCAN", "starting_structure": "a calculated one from the Alexandria database"}, "values": {"electron_mass_mₑ": 38, "electron_masses_by_direction_mₑ": {"at 11° from the normal to the bc plane": 35, "along b": 38, "at 11° from c": 43}, "electron_density_of_states_mass_mₑ": 11, "effective_density_of_conduction_states_at_300_K_per_cm3": 8.8e+20, "conduction_bottom_at": "zone-boundary point k = (0, 1, 0)", "distance_to_the_next_conduction_band_of_its_spin_eV": 0.24, "distance_to_the_conduction_bottom_of_the_other_spin_eV": 3.79, "hole_mass_mₑ": 19, "hole_masses_by_direction_mₑ": {"along b": 17, "at 3° from a": 19, "at 3° from the normal to the ab plane": 22}, "hole_density_of_states_mass_mₑ": 13, "effective_density_of_valence_states_at_300_K_per_cm3": 1.2e+21, "valence_top_at": "zone-boundary point k = (0, 0, 0.5)", "distance_to_the_next_valence_band_of_its_spin_eV": 0.01, "distance_to_the_valence_top_of_the_other_spin_eV": 0.1}, "ground_state": {"method": "r²SCAN", "program": "dft", "energy_above_hull_meV_per_atom": 15, "magnetic_order": "ferromagnetic"}, "notes_on_the_results": {"notes": ["The gap of these bands, 0.34 eV, is well under HSE06's, 1.12, so their edges may be other states than the real ones, or have other shapes.", "The remaining notes are on the crystal's structure and ground state.", "Its Eu has a moment of about 6 μB, which marks it as trivalent, or nearly so. The real trivalent ion has no moment in its ground state, since its orbital moment, which is left out here, cancels its spin. r²SCAN also puts its one empty majority-spin 4f level at or just above the Fermi level, which closes any real gap or makes it far too narrow."], "on_the_method": {"known_error": "We have no test on magnets or on bands as narrow as its electrons' and holes', whose masses depend strongly on the functional, and whose real carriers often hop as small polarons."}}, "run_times": {"this_property": ["r²SCAN single point with band energies, 4 runs (11 atoms, 200 k-points, spin-polarised): from 37 s (bands at 72 k-points) to 1.9 min (bands at 320 k-points) on 16 vCPUs (Intel Xeon), summing to 4.7 min.", "BoltzTraP2, band interpolation and Boltzmann transport (11 atoms, 11 bands, 331 irreducible k-points): 6 s on 4 vCPUs (AMD EPYC).", "Together these used 75 vCPU-minutes."]}}